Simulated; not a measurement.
{"formula": "Ag2CuGeTe4", "space_group": "I-4", "property": "relaxed structure and formation energy", "method": {"name": "r²SCAN+rVV10", "program": "dft", "known_error": "On compounds with a large volume per atom in our tests, it missed measured formation enthalpies by 0.06 eV per atom and volumes by 1.7% on average. Its competing phases and elements may have used one too. Put on one zero, their energies agreed within 0.13 meV per atom in nine of ten, but about one magnetic run in fifty ended in another state."}, "notes": ["A learned potential took the relaxation's first steps, and DFT finished it. No distortion of lower symmetry was looked for, except any that an order of spins or orbitals brings, so the crystal may be unstable against one.", "The values with spin–orbit coupling rest on a further run, with no atom moved. All the others leave it out.", "The hull is built from a list of measured and predicted phases of these elements, in the same method. Most of those were relaxed by a learned potential and then loosely by DFT, which in a few left the potential's cell as it was.", "In our tests the cohesive energies of 22 transition metals missed by 0.4 eV per atom on average, and a compound carries its elements' errors in proportion.", "The states at the Fermi level are averaged over about 0.1 eV.", "A label such as Ag1 counts that element's sites, in the structure's order.", "The formation energy is relative to fcc Ag, fcc Cu, diamond Ge and trigonal Te.", "Our list of phases has no other structure of this formula, so none was compared."], "values": {"formation_energy_eV_per_atom": -0.066, "energy_above_hull_meV_per_atom": 15, "cohesive_energy_eV_per_atom": 3.13, "band_gap_eV": 0.0, "states_at_fermi_level_per_eV_per_atom": 0.59, "unenhanced_sommerfeld_coefficient_mJ_per_K2_per_mol_of_atoms": 1.39, "density_g_per_cm3": 6.21, "volume_Å3_per_atom": 28.81, "magnetic_order": "none", "formation_energy_with_spin_orbit_eV_per_atom": -0.065, "band_gap_with_spin_orbit_eV": 0.0, "states_at_fermi_level_with_spin_orbit_per_eV_per_atom": 0.57, "dimensions_of_bonding": 3, "is_polar": false, "nearest_neighbours_Å": {"Cu–Te": 2.53, "Ge–Te": 2.62, "Ag–Te": 2.73}, "neighbours": {"Ag1": "4 Te at 2.73 Å [AgTe₄ tetrahedron, angles 106 to 116°]", "Ag2": "4 Te at 2.75 Å [AgTe₄ tetrahedron]", "Cu": "4 Te at 2.53 Å [CuTe₄ tetrahedron]", "Ge": "4 Te at 2.62 Å [GeTe₄ tetrahedron]", "Te": "1 Cu at 2.53 Å, 1 Ge at 2.62 Å and 2 Ag at 2.73 and 2.75 Å"}, "lowest_mixture_of_other_formulas": [{"formula": "Ag8GeTe6", "space_group": "Pna2_1", "share_of_atoms": 0.469, "formation_energy_eV_per_atom": -0.076, "structure_is_by_analogy": true}, {"formula": "Cu3GeTe4", "space_group": "I-42m", "share_of_atoms": 0.333, "formation_energy_eV_per_atom": -0.117, "structure_is_by_analogy": true}, {"formula": "GeTe", "space_group": "R-3m", "share_of_atoms": 0.104, "formation_energy_eV_per_atom": -0.069, "structure_is_from": "Alexandria"}, {"formula": "Te", "share_of_atoms": 0.094}], "energy_above_that_mixture_meV_per_atom": 15}, "structure": {"cell": {"a": 6.226, "c": 11.894}, "sites": [["Ag", "2a", 0, 0, 0], ["Ag", "2c", 0, 0.5, 0.25], ["Cu", "2b", 0, 0, 0.5], ["Ge", "2d", 0, 0.5, 0.75], ["Te", "8g", 0.2275, 0.2454, 0.6208]], "relaxed_in": "r²SCAN+rVV10", "before_relaxation": {"source": "a calculated one from the Alexandria database", "space_group": "I-4", "cell": {"a": 6.298, "c": 12.2}, "sites": [["Ag", "2a", 0, 0, 0], ["Ag", "2c", 0, 0.5, 0.25], ["Cu", "2b", 0, 0, 0.5], ["Ge", "2d", 0, 0.5, 0.75], ["Te", "8g", 0.2281, 0.2449, 0.6208]]}}, "notes_on_the_results": {"notes": ["Through its 4 Te, each Ag shares corners with 4 Ag (Ag–Te–Ag 103°), 4 Cu and 4 Ge. Through its 4 Te, Cu shares corners with 8 Ag and 4 Ge. Through its 4 Te, Ge shares corners with 8 Ag and 4 Cu.", "The relaxed crystal is itself among the listed phases, one from Alexandria.", "No lower state came from starting with parallel spins."]}, "run_times": {"relaxation_and_ground_state": ["The learned potential PET-MAD, first guess at the structure, which DFT may not use (8 atoms): 16 s on 4 vCPUs (AMD EPYC).", "r²SCAN+rVV10 single point, 4 runs (8 atoms): from 13 s (128 k-points, light settings) to 24 s (128 k-points, spin-polarised, light settings) on 4 vCPUs (AMD EPYC), summing to 73 s.", "r²SCAN+rVV10 single point (8 atoms, 432 k-points): 12 s on 16 vCPUs (AMD EPYC).", "r²SCAN+rVV10 relaxation (8 atoms, 200 k-points, 5 steps): 14 s on 16 vCPUs (AMD EPYC).", "r²SCAN+rVV10 single point with band energies (8 atoms, 200 k-points, bands at 162 k-points): 23 s on 16 vCPUs (AMD EPYC).", "r²SCAN+rVV10 single point with density of states (8 atoms, 75 k-points, 600-point k-mesh for the density of states): 14 s on 16 vCPUs (AMD EPYC).", "r²SCAN+rVV10+SOC single point with density of states (8 atoms, 75 k-points, 600-point k-mesh for the density of states): 31 s on 16 vCPUs (AMD EPYC).", "Together these used 31 vCPU-minutes."]}}